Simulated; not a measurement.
{"title": "The resistivity that dilute Cu adds to NiSi", "method": "Plane-wave PAW DFT in our DFT code, at 570 eV with a Fermi–Dirac smearing of 0.1 eV. In a small cell of 64 sites, r²SCAN relaxed each defect from one or more shaken starts with no symmetry, and the lowest end was searched for lower electronic and magnetic states in each functional but LAK, which is run without spin, and only where r²SCAN finds no moment. A moment that gains under 0.01 eV is dropped. That form, and up to two within 0.2 eV of it, were then relaxed with their symmetry held in a large cell of 192 sites at the crystal's own lattice, which chose between them. The resistivity is that of a lone defect in the infinite metal, to all orders in the large cell's self-consistent potential (on 3×3×3 k-points), and is averaged over its equivalent sites and orientations. One at.% is one defect for each 100 of the crystal's atoms. PBEsol, RPBE and LAK take the same structure, scaled to their own volume of the crystal. It's the cold, dilute limit, with no phonons, clusters or Kondo effect, and with no spin–orbit coupling unless that is named.", "our tests": "In our r²SCAN tests on about ten symmetric defects in six good metals, a denser mesh or a smearing of 0.04 eV changed the resistivity by at most 2%, and a cell of half the size by at most 4% (or 5% for one very weak scatterer). On 28 impurities' places, about twice as many fresh starts of the same kinds found nothing lower by more than about 0.01 eV, but other kinds of start often did. The functionals' spread is no bound on the error. Where H, B, C, N, O, F, P, S, Cl or Ar stands for a host atom, it was also searched from farther off that site. That found a lower form or pair at about one site in five, as their records say. Other guests had that search only in a few roomy hosts. About 600 of the searched sites also had a wider search in VASP, which led to a still lower form or pair at about 4% of them, so some of the rest probably have one too.", "lab check": "This method passed its lab check on elemental metals. The main method differed from the measured residual resistivities of 67 solutes and vacancies, in 12 elemental metals, by 30% on average, where our limit for passing is 35%. The 6 vacancies were off by a factor of 1.6 on average (5 too high), and the 12 solutes in cobalt by a factor of 1.6 on average (11 too low). The worst was a magnetic solute, too low by a factor of 4.9 in r²SCAN, but within a quarter in three other functionals. The main method differed from 6 less certain values, among them Ru's only two, by a factor of 2.3 on average. We found no measurement for Rh, Ir or a compound.", "host": {"formula": "NiSi", "structure": "MnP type", "space group": "Pnma (62)", "a, b and c in r²SCAN, Å": [5.112, 3.343, 5.573]}, "defects": [{"defect": "Cu on the Ni site", "the added resistivity in the dilute limit, in µΩ·cm per at.%, as a mean over directions": {"r²SCAN": 1.91, "PBEsol": 1.76, "RPBE": 1.84, "LAK": 2.13}, "the methods' range, as % of their mean": 19, "that resistivity along each axis, in r²SCAN": {"a": 1.6, "b": 1.74, "c": 2.39}, "that resistivity from the small cell, in r²SCAN": {"relaxed": 1.95, "with the host's atoms left on their sites": 2.43}, "the relaxed defect, in r²SCAN": {"nearest atoms' distances from it, Å (and those of their sites in the perfect crystal)": ["1 Si at 2.32 (2.25)", "2 Si at 2.38 (2.33)", "2 Si at 2.44 (2.37)", "1 Si at 2.44 (2.39)", "1 Ni at 2.62 (2.64)", "1 Ni at 2.65 (2.66)", "2 Ni at 2.66 (2.67)"], "largest move of a host atom, Å": 0.06, "swelling of the crystal at a fixed number of sites, Å³, from the stress": 2.6, "Bader charge, e": -0.25, "host atoms' median Bader charges, e": {"Ni": -0.52, "Si": 0.52}}, "search": {"starts": 1}}, {"defect": "Cu on the Si site", "the added resistivity in the dilute limit, in µΩ·cm per at.%, as a mean over directions": {"r²SCAN": 6.19, "PBEsol": 5.85, "RPBE": 6.06, "LAK": 6.51}, "the methods' range, as % of their mean": 11, "that resistivity along each axis, in r²SCAN": {"a": 4.69, "b": 6.38, "c": 7.51}, "that resistivity from the small cell, in r²SCAN": {"relaxed": 6.82, "with the host's atoms left on their sites": 9.29}, "the relaxed defect, in r²SCAN": {"nearest atoms' distances from it, Å (and those of their sites in the perfect crystal)": ["1 Ni at 2.40 (2.33)", "2 Ni at 2.42 (2.26)", "2 Ni at 2.48 (2.40)", "1 Ni at 2.48 (2.41)", "2 Si at 2.53 (2.64)"], "largest move of a host atom, Å": 0.16, "distance from the site's middle, Å": 0.07, "swelling of the crystal at a fixed number of sites, Å³, from the stress": -0.7, "Bader charge, e": 0.05, "host atoms' median Bader charges, e": {"Ni": -0.52, "Si": 0.52}}, "search": {"starts": 1}}], "where it sits": {"about": "Each place's energy over the lowest one's, in eV, with any host atom that it replaces returned to the crystal. Vibrations are left out, and this doesn't say how much dissolves. The energies depend on the host's chemical potentials, and are given at the two outer bounds, where one of its own point defects costs nothing. A compound that forms a second phase first can stop an eV or more short of either. A functional is left out if those defects lack it, or if in it they would form by themselves. A place that is lowest at both bounds is lowest at any composition, and otherwise these don't settle it.", "at the bound that is rich in Ni": {"on the Ni site": {"r²SCAN": 1.64, "PBEsol": 1.55, "RPBE": 1.46}, "on the Si site": {"r²SCAN": 0.0, "PBEsol": 0.0, "RPBE": 0.0}}, "at the bound that is rich in Si": {"on the Ni site": {"r²SCAN": 0.0, "PBEsol": 0.0, "RPBE": 0.0}, "on the Si site": {"r²SCAN": 2.57, "PBEsol": 2.58, "RPBE": 2.28}}, "halfway between those": {"on the Ni site": {"r²SCAN": 0.0, "PBEsol": 0.0, "RPBE": 0.0}, "on the Si site": {"r²SCAN": 0.46, "PBEsol": 0.51, "RPBE": 0.41}}}, "series": ["The resistivity of Cu in place of an atom in conductors for wiring", "The resistivity of foreign atoms on the Ni site of NiSi", "The resistivity of foreign atoms on the Si site of NiSi"], "structures, in r²SCAN": {"crystal": {"primitive vectors, Å": [[0.0, -3.3428, 0.0], [-5.1118, 0.0, 0.0], [0.0, 0.0, -5.5733]], "atoms, Å": ["Ni -5.0729 -2.5071 -1.7332", "Ni -2.5949 -0.8357 -4.5198", "Ni -0.039 -0.8357 -3.8401", "Ni -2.517 -2.5071 -1.0535", "Si -4.1978 -2.5071 -5.1098", "Si -3.47 -0.8357 -2.3232", "Si -0.914 -0.8357 -0.4635", "Si -1.6419 -2.5071 -3.2501"], "supercell, in primitive vectors": [[-3, 2, 0], [-3, -2, 0], [3, 0, 2]]}, "Cu on the Ni site": {"place in the crystal, Å": [-5.073, -2.507, -1.733], "nearest atoms, from there": ["Cu 0.011 0 -0.031", "Si -1.726 0 -1.563", "Si -0.974 1.701 1.307", "Si -0.974 -1.701 1.307", "Si 0.9 0 2.244", "Si 1.643 -1.713 -0.611", "Si 1.643 1.713 -0.611", "Ni 2.539 0 0.668", "Ni -2.543 0 0.674", "Ni -0.075 1.664 -2.108", "Ni -0.075 -1.664 -2.108", "Ni 0.001 -3.327 0.003", "Ni 0.001 3.327 0.003", "Si 0.879 0 -3.385", "Si 3.427 0 -1.52", "Ni -0.08 -1.676 3.475", "Ni -0.08 1.676 3.475", "Si -3.506 1.673 -0.59", "Si -3.506 -1.673 -0.59", "Si -1.677 3.344 -1.514", "Si -1.677 -3.344 -1.514", "Ni 2.482 1.679 2.786", "Ni 2.482 -1.679 2.786", "Ni 2.48 -1.676 -2.793", "Ni 2.48 1.676 -2.793", "Si 0.88 3.347 2.201", "Si 0.88 -3.347 2.201"]}, "Cu on the Si site": {"place in the crystal, Å": [-4.198, -2.507, -5.11], "nearest atoms, from there": ["Cu -0.038 0 0.059", "Ni 1.733 0 -1.563", "Ni -0.9 0 -2.267", "Ni 1.634 -1.747 0.596", "Ni 1.634 1.747 0.596", "Ni -1.03 1.79 1.35", "Ni -1.03 -1.79 1.35", "Si -1.75 -1.608 -0.868", "Si -1.75 1.608 -0.868", "Si 2.502 0 1.779", "Si -2.512 0 1.825", "Si 0.716 1.647 -2.765", "Si 0.716 -1.647 -2.765", "Si 0.716 -1.679 2.747", "Si 0.716 1.679 2.747", "Si -0.001 -3.315 -0.004", "Si -0.001 3.315 -0.004", "Ni -0.874 0 3.369", "Ni -3.422 0 -1.519", "Si 3.282 1.666 -0.932", "Si 3.282 -1.666 -0.932", "Ni -3.514 1.676 0.59", "Ni -3.514 -1.676 0.59", "Ni 1.684 3.34 -1.524", "Ni 1.684 -3.34 -1.524", "Ni -0.877 3.328 -2.195", "Ni -0.877 -3.328 -2.195"]}}, "run_times": ["r²SCAN relaxation of the perfect crystal in our DFT code (8 atoms): 19 s on 8 vCPUs (AMD EPYC).", "r²SCAN relaxations from several starts, without symmetry, in our DFT code, 2 runs (64 atoms): 290 to 338 s each on 16 vCPUs (AMD EPYC).", "r²SCAN search for lower electronic states in our DFT code, 2 runs (64 atoms): 289 to 470 s each on 16 vCPUs (AMD EPYC).", "PBEsol stresses of the perfect crystal, for its volume, in our DFT code (8 atoms): 35 s on 8 vCPUs (AMD EPYC).", "PBEsol search for lower electronic states in our DFT code, 2 runs (64 atoms): 122 to 242 s each on 16 vCPUs (AMD EPYC).", "RPBE stresses of the perfect crystal, for its volume, in our DFT code (8 atoms): 35 s on 8 vCPUs (AMD EPYC).", "RPBE search for lower electronic states in our DFT code, 2 runs (64 atoms): 165 to 187 s each on 16 vCPUs (AMD EPYC).", "r²SCAN relaxation in our DFT code, 2 runs (192 atoms): 382 to 462 s each on 16 vCPUs (Intel Xeon).", "r²SCAN residual resistivity in our DFT code, 6 runs (64 to 192 atoms): 144 to 713 s each on 16 vCPUs (AMD EPYC, Intel Xeon).", "PBEsol residual resistivity in our DFT code, 2 runs (192 atoms): 303 to 352 s each on 16 vCPUs (AMD EPYC).", "RPBE residual resistivity in our DFT code, 2 runs (192 atoms): 247 to 265 s each on 16 vCPUs (AMD EPYC).", "LAK stresses of the perfect crystal, for its volume, in our DFT code (8 atoms): 39 s on 8 vCPUs (AMD EPYC).", "LAK residual resistivity in our DFT code, 2 runs (192 atoms): 432 to 514 s each on 16 vCPUs (AMD EPYC).", "r²SCAN single point on the perfect supercell in our DFT code, 2 runs (64 to 192 atoms): 13 to 29 s each on 16 vCPUs (AMD EPYC).", "PBEsol single point on the perfect supercell in our DFT code (192 atoms): 24 s on 16 vCPUs (AMD EPYC).", "RPBE single point on the perfect supercell in our DFT code (192 atoms): 25 s on 16 vCPUs (AMD EPYC).", "r²SCAN stresses of the perfect crystal, for its volume, in our DFT code (8 atoms): 59 s on 8 vCPUs (AMD EPYC)."]}